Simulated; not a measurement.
{"material": "amorphous SiO₂/largely crystalline HfO₂ with an oxide layer of 50% La and 50% Ta", "family": "dipole layers between amorphous silica and largely crystalline hafnia", "design": {"dopant": "La", "codopant": "Ta", "share": 50}, "added_cations_1e14_per_cm2": {"La": 3.63, "Ta": 3.63}, "method": "Learned potentials made this structure. NEP89 quenched the two films, and PET-MAD relaxed them, and then, with every mass set to 25 u, melted the middle of the stack at 5000 K, held it at 3200 K for 4.5 ps, cooled it to 1400 K in 9 ps and then to 100 K, and relaxed it. r²SCAN at 500 eV (PAW, Γ point, dipole correction) then relaxed it for up to 12 steps, towards 0.12 eV/Å. Atoms tagged 0 stayed where the potentials put them, and those tagged 2 moved as one body. The undoped stacks' and crystalline oxides' values were calculated beforehand in the DFT code, with the same PAW files. A threshold shift is the vacuum step of a blank, which is the same stack with a layer of HfO₂, less this stack's.", "check_against_measurements": "This method missed its check: for six elements, differences between mean shifts were 0.32 V off, where 0.25 was allowed and predicting no change gives 0.44. That supports a large change's direction, and not its size. The other quantities are unchecked.", "limits": "There is no silicon channel, gate metal or fixed charge, and the layer was put at the interface by hand. The potentials have no explicit long-range electrostatics. PET-MAD's energies favour large dipoles more than r²SCAN's do, so it probably exaggerates differences between layers. The slab's free faces can set its gap. The melt's height is fixed by an assumed volume for each oxide, which the added thickness mostly repeats.", "note": "This is one small glass. Its step scatters from glass to glass by 0.6 to 1.2 V, depending on the layer, so only the mean of many is a prediction. A state's shares are as the DFT code divides it among the atoms, and another division would give other shares.", "zero_of_the_shifts": "The blank only adds HfO₂ to HfO₂, which should shift nothing, yet its vacuum step lies 0.26 ± 0.05 V from that of the stack with no layer, for an unknown cause. So the zero of these shifts is unsure by about that much, and those from the blank were mostly more negative than the measured ones.", "threshold_shift_of_all_cells_V": {"mean": -0.384, "standard_error": 0.066, "cells": 128, "mean_from_the_stack_with_no_layer": -0.119}, "r2SCAN": {"vacuum_step_hafnia_less_silica_eV": -1.745, "slab_gap_eV": 3.716, "highest_filled_state_shares": {"O": 0.95, "Si": 0.04, "Hf": 0.0, "La": 0.01, "Ta": 0.0}, "lowest_empty_state_shares": {"O": 0.4, "Si": 0.0, "Hf": 0.6, "La": 0.0, "Ta": 0.0}, "threshold_shift_V": 0.2, "largest_force_left_eV_per_angstrom": 0.103, "dopants": {"La": {"effective_coordination_number": 5.09, "oxygen_bond_angstrom": 2.393, "share_of_its_oxygens_on_Si": 0.45, "share_of_its_oxygens_on_Hf": 0.5}, "Ta": {"effective_coordination_number": 4.71, "oxygen_bond_angstrom": 1.921, "share_of_its_oxygens_on_Si": 0.25, "share_of_its_oxygens_on_Hf": 0.38}}, "Si_O_Si_bridges": 42, "oxygens_on_one_Si": 12, "O_O_bonds": 0}, "structure_from_the_learned_potentials": {"cell_angstrom": [10.5, 10.5, 30.0], "elements": "O Si Si Si O O O Si O O O O O O O Si O O Si Si O O Si O O Si O O Si O Si O Si O Si O O O Si O O O O O Si Si O O O Si O O O O Si O O Si O O O O O Si O Si O Si Si Si O O O O O Hf O Hf O O Hf Hf Hf Hf Hf O O O Hf O O O O Hf O Hf O O O O O O O O O O O O O Hf O Hf Hf O Hf Hf O O O O Hf Hf O O O Hf O O Hf O Hf Hf Hf O O O Hf O O O O Hf O O O O O La O Ta Ta O O O La O La O O O La Ta O O Ta O O O", "tags": "111010100110101011000100100011101000011111101111011010101000010100111010111121111111212121222221221212221222122122211111211122211122221122122121111111111111111111111111", "positions_angstrom": [[2.139, 7.253, 14.584], [6.325, 9.657, 10.52], [2.66, 0.438, 16.559], [6.634, 8.382, 7.58], [7.108, 0.527, 10.93], [3.826, 2.789, 8.895], [7.843, 6.708, 13.21], [9.465, 2.589, 8.348], [0.504, 2.255, 7.884], [8.779, 7.244, 10.739], [2.26, 4.025, 10.544], [0.215, 10.23, 7.842], [4.256, 0.309, 13.366], [9.564, 5.928, 6.161], [4.75, 10.022, 10.711], [0.152, 10.073, 6.206], [2.54, 9.411, 15.914], [7.169, 3.175, 10.757], [8.408, 1.641, 5.911], [4.251, 2.934, 7.356], [5.741, 6.997, 7.582], [6.101, 4.826, 14.668], [5.97, 5.375, 7.503], [7.142, 5.053, 6.44], [6.588, 5.828, 11.242], [5.689, 0.572, 6.174], [8.088, 7.968, 7.037], [10.138, 7.206, 8.471], [9.918, 1.986, 11.5], [9.205, 3.446, 15.3], [6.246, 4.459, 10.499], [8.391, 1.663, 7.546], [3.575, 3.115, 10.443], [6.766, 9.087, 9.023], [2.854, 0.858, 6.219], [1.548, 0.157, 5.547], [4.211, 0.313, 5.504], [1.387, 0.655, 9.998], [10.235, 7.224, 10.073], [4.741, 7.259, 14.462], [4.75, 4.081, 10.985], [10.488, 0.5, 11.919], [1.438, 5.551, 12.655], [4.683, 4.481, 7.056], [1.025, 10.032, 11.117], [10.202, 4.49, 16.152], [6.66, 8.456, 11.564], [9.488, 2.149, 9.925], [3.076, 2.492, 6.294], [7.165, 1.921, 11.808], [0.361, 5.769, 10.418], [6.43, 4.784, 8.939], [0.476, 8.592, 10.603], [9.149, 4.119, 7.952], [7.496, 7.08, 11.674], [2.651, 0.53, 7.829], [8.905, 1.623, 17.22], [9.586, 7.378, 6.938], [9.504, 0.503, 5.513], [8.792, 3.213, 5.513], [6.974, 1.133, 5.323], [3.502, 1.801, 11.407], [6.045, 9.573, 6.668], [3.791, 0.187, 11.867], [5.433, 1.809, 7.21], [8.686, 4.574, 6.458], [1.812, 7.014, 17.088], [1.733, 5.716, 14.224], [1.048, 4.668, 11.378], [1.196, 0.878, 8.463], [6.134, 2.188, 12.95], [10.424, 8.464, 6.041], [8.284, 2.625, 21.016], [5.014, 2.901, 16.939], [1.552, 2.695, 21.066], [8.204, 6.768, 18.226], [10.178, 1.298, 22.862], [3.27, 3.994, 20.554], [4.945, 8.198, 20.944], [6.76, 2.88, 18.921], [5.001, 1.52, 18.739], [10.09, 3.823, 20.562], [10.117, 8.83, 20.535], [6.806, 9.184, 20.548], [6.678, 5.077, 24.251], [1.066, 5.07, 20.112], [4.929, 9.029, 24.615], [4.916, 2.819, 20.877], [4.929, 7.661, 23.145], [5.039, 5.377, 20.74], [3.173, 3.827, 22.665], [6.677, 6.545, 22.856], [10.181, 3.827, 22.668], [10.177, 5.076, 24.253], [3.175, 1.298, 22.86], [8.156, 1.385, 19.155], [4.925, 3.78, 24.615], [1.43, 9.026, 24.617], [9.284, 5.316, 17.237], [10.176, 6.546, 22.86], [3.247, 5.414, 19.051], [1.43, 3.779, 24.627], [1.427, 0.969, 24.677], [8.427, 0.972, 24.676], [3.08, 2.754, 18.921], [8.424, 6.224, 24.674], [6.684, 3.825, 22.668], [4.928, 0.97, 24.669], [8.596, 5.1, 20.113], [4.928, 2.411, 23.144], [6.685, 9.074, 22.662], [1.561, 1.383, 19.352], [1.427, 7.661, 23.142], [1.426, 6.222, 24.674], [8.428, 7.663, 23.143], [1.602, 6.712, 19.066], [7.374, 0.682, 15.258], [1.449, 7.767, 20.965], [10.157, 2.198, 19.348], [6.602, 7.999, 18.922], [10.178, 10.323, 24.248], [3.059, 9.252, 20.597], [1.132, 10.216, 20.411], [8.443, 8.647, 17.127], [3.179, 6.547, 22.86], [6.68, 10.326, 24.247], [10.18, 9.075, 22.661], [8.722, 10.113, 19.912], [6.738, 4.182, 20.475], [7.248, 6.46, 16.373], [1.427, 2.414, 23.151], [8.43, 2.415, 23.149], [3.177, 10.322, 24.246], [8.433, 3.781, 24.626], [10.167, 7.568, 18.899], [4.003, 0.462, 17.432], [3.176, 5.075, 24.252], [6.681, 1.297, 22.857], [3.232, 8.021, 19.049], [4.929, 6.223, 24.677], [8.431, 9.029, 24.618], [4.935, 6.7, 19.169], [3.177, 9.074, 22.66], [3.52, 0.504, 19.955], [10.221, 0.098, 15.143], [2.414, 9.807, 11.865], [6.565, 5.468, 18.68], [4.306, 2.466, 14.102], [2.829, 4.622, 14.636], [9.048, 1.46, 15.416], [6.896, 9.56, 16.394], [4.421, 6.415, 17.069], [8.647, 1.984, 12.516], [8.389, 7.875, 21.073], [0.295, 8.447, 15.983], [7.09, 8.613, 14.79], [6.942, 3.995, 16.666], [0.824, 3.718, 16.948], [5.135, 8.869, 16.524], [6.296, 0.523, 20.16], [3.049, 4.129, 16.906], [6.554, 6.667, 14.633], [0.286, 5.581, 15.056], [0.228, 3.344, 11.866], [3.652, 7.727, 15.948], [1.374, 0.438, 17.598], [6.702, 0.47, 17.788], [2.66, 1.698, 15.576]]}, "structure_after_r2SCAN": {"cell_angstrom": [10.5, 10.5, 30.0], "elements": "O Si Si Si O O O Si O O O O O O O Si O O Si Si O O Si O O Si O O Si O Si O Si O Si O O O Si O O O O O Si Si O O O Si O O O O Si O O Si O O O O O Si O Si O Si Si Si O O O O O Hf O Hf O O Hf Hf Hf Hf Hf O O O Hf O O O O Hf O Hf O O O O O O O O O O O O O Hf O Hf Hf O Hf Hf O O O O Hf Hf O O O Hf O O Hf O Hf Hf Hf O O O Hf O O O O Hf O O O O O La O Ta Ta O O O La O La O O O La Ta O O Ta O O O", "tags": "111010100110101011000100100011101000011111101111011010101000010100111010111121111111212121222221221212221222122122211111211122211122221122122121111111111111111111111111", "positions_angstrom": [[2.36, 7.149, 14.794], [6.358, 9.68, 10.51], [2.98, 0.392, 16.805], [6.634, 8.382, 7.58], [7.061, 0.607, 10.86], [3.826, 2.789, 8.895], [7.851, 6.692, 13.221], [9.465, 2.589, 8.348], [0.504, 2.255, 7.884], [8.756, 7.089, 10.718], [2.256, 3.989, 10.624], [0.215, 10.23, 7.842], [4.212, 0.23, 13.321], [9.564, 5.928, 6.161], [4.761, 9.944, 10.692], [0.152, 10.073, 6.206], [2.823, 9.363, 16.16], [7.186, 3.277, 10.826], [8.408, 1.641, 5.911], [4.251, 2.934, 7.356], [5.741, 6.997, 7.582], [6.307, 4.806, 14.886], [5.97, 5.375, 7.503], [7.142, 5.053, 6.44], [6.468, 5.922, 11.238], [5.689, 0.572, 6.174], [8.088, 7.968, 7.037], [10.138, 7.206, 8.471], [9.918, 2.062, 11.511], [9.538, 3.257, 15.68], [6.226, 4.516, 10.512], [8.391, 1.663, 7.546], [3.575, 3.095, 10.443], [6.766, 9.087, 9.023], [2.854, 0.858, 6.219], [1.548, 0.157, 5.547], [4.211, 0.313, 5.504], [1.38, 0.677, 9.995], [10.219, 7.242, 10.082], [4.966, 7.228, 14.668], [4.747, 4.058, 10.992], [10.559, 0.607, 11.966], [1.558, 5.48, 12.817], [4.683, 4.481, 7.056], [0.988, 10.072, 11.117], [10.49, 4.405, 16.441], [6.794, 8.541, 11.586], [9.497, 2.185, 9.931], [3.076, 2.492, 6.294], [7.165, 1.959, 11.8], [0.515, 5.904, 10.537], [6.43, 4.784, 8.939], [0.327, 8.676, 10.617], [9.149, 4.119, 7.952], [7.484, 7.086, 11.691], [2.651, 0.53, 7.829], [9.391, 1.203, 17.576], [9.586, 7.378, 6.938], [9.504, 0.503, 5.513], [8.792, 3.213, 5.513], [6.974, 1.133, 5.323], [3.52, 1.748, 11.373], [6.045, 9.573, 6.668], [3.78, 0.111, 11.813], [5.433, 1.809, 7.21], [8.686, 4.574, 6.458], [2.099, 6.964, 17.319], [1.914, 5.63, 14.388], [1.098, 4.723, 11.472], [1.196, 0.878, 8.463], [6.144, 2.147, 12.97], [10.424, 8.464, 6.041], [8.57, 2.593, 21.292], [5.314, 2.88, 17.352], [1.821, 2.647, 21.328], [8.46, 6.699, 18.427], [10.447, 1.281, 23.117], [3.529, 3.955, 20.783], [5.214, 8.148, 21.193], [7.122, 2.823, 19.162], [5.285, 1.484, 19.006], [10.366, 3.796, 20.82], [10.385, 8.742, 20.779], [7.08, 9.123, 20.798], [6.947, 5.06, 24.505], [1.373, 5.032, 20.419], [5.198, 9.012, 24.87], [5.198, 2.779, 21.106], [5.198, 7.644, 23.4], [5.309, 5.331, 20.97], [3.443, 3.81, 22.92], [6.947, 6.528, 23.111], [10.45, 3.809, 22.923], [10.446, 5.058, 24.508], [3.445, 1.28, 23.114], [8.453, 1.3, 19.432], [5.194, 3.763, 24.87], [1.7, 9.009, 24.871], [9.53, 5.216, 17.483], [10.446, 6.528, 23.115], [3.517, 5.364, 19.27], [1.699, 3.762, 24.882], [1.696, 0.951, 24.932], [8.697, 0.955, 24.931], [3.333, 2.716, 19.175], [8.693, 6.207, 24.929], [6.954, 3.807, 22.922], [5.198, 0.953, 24.924], [8.868, 5.06, 20.372], [5.197, 2.394, 23.399], [6.954, 9.057, 22.916], [1.826, 1.342, 19.607], [1.696, 7.643, 23.397], [1.696, 6.205, 24.929], [8.698, 7.646, 23.397], [1.882, 6.654, 19.306], [7.759, 0.597, 15.544], [1.729, 7.711, 21.216], [10.43, 2.188, 19.608], [6.871, 7.954, 19.152], [10.447, 10.306, 24.503], [3.326, 9.203, 20.837], [1.392, 10.139, 20.609], [8.72, 8.555, 17.351], [3.449, 6.529, 23.115], [6.949, 10.309, 24.501], [10.449, 9.058, 22.916], [8.994, 10.038, 20.204], [7.02, 4.127, 20.704], [7.536, 6.396, 16.545], [1.696, 2.396, 23.406], [8.699, 2.398, 23.404], [3.446, 10.305, 24.501], [8.702, 3.763, 24.881], [10.435, 7.48, 19.143], [4.312, 0.407, 17.691], [3.446, 5.058, 24.506], [6.95, 1.28, 23.112], [3.498, 7.972, 19.285], [5.199, 6.205, 24.932], [8.7, 9.012, 24.873], [5.21, 6.646, 19.402], [3.446, 9.057, 22.914], [3.783, 0.461, 20.22], [10.61, -0.061, 15.314], [2.394, 9.745, 11.791], [6.837, 5.412, 18.904], [4.225, 2.396, 13.96], [2.993, 4.515, 14.78], [9.455, 1.275, 15.782], [7.171, 9.487, 16.661], [4.696, 6.362, 17.289], [8.638, 2.0, 12.482], [8.654, 7.816, 21.338], [0.558, 8.327, 16.159], [7.346, 8.571, 15.015], [7.187, 3.965, 16.828], [1.15, 3.728, 17.268], [5.401, 8.8, 16.755], [6.598, 0.472, 20.417], [3.379, 4.061, 17.098], [6.769, 6.649, 14.807], [0.497, 5.464, 15.275], [0.175, 3.448, 11.902], [3.9, 7.67, 16.184], [1.701, 0.462, 17.831], [6.995, 0.401, 18.036], [2.998, 1.647, 15.803]]}, "run_times": ["melt and quench of 2 cells with the learned potential PET-MAD, 64 runs (168 atoms): 2,310 to 6,753 s each on 4 vCPUs (AMD EPYC, Intel Xeon).", "r²SCAN relaxation, 128 runs (168 atoms): 128 to 709 s each on 16 vCPUs (AMD EPYC, Intel Xeon).", "HSE06 single point, 4 runs (168 atoms): 451 to 754 s each on 16 vCPUs (AMD EPYC)."]}